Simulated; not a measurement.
{"formula": "CrP5O15", "space_group": "Pc", "property": "band gap and magnetic moments under pressure", "method": {"name": "r²SCAN+U+rVV10 (U = 1 eV on Cr), from cells of slightly less and more volume with the shape and atoms relaxed, at 0 K", "program": "dft", "known_error": "In our tests of r²SCAN on nine mostly stiff crystals without moments, the gap's dE/d ln V was on average 1.0 eV from the measured one and its dE/dP 7 meV per GPa, though a soft crystal's error per GPa can be many times that, and those tests say nothing of a magnet's slopes."}, "notes": ["Its molecules, chains or layers are only weakly bound to one another, so the modulus, and any slope per GPa, is rough.", "The remaining notes are on the crystal's structure and ground state.", "In our tests on oxides, the gap in r²SCAN with a U missed measured ones by 0.5 eV on average, and was about as often too wide as too narrow.", "r²SCAN+U+rVV10 can choose the wrong magnetic order, or give one to a crystal that really has none."], "caution": "Some of these results are doubtful; see the notes after them.", "values": {"gap_slope_with_pressure_meV_per_GPa": -118, "gap_slope_with_log_volume_eV": 1.18, "least_direct_gap_slope_with_log_volume_eV": 1.09, "log_moment_slope_with_log_volume": 0.25, "hydrostatic_bulk_modulus_GPa": 10.0}, "structure": {"cell": {"a": 5.046, "b": 9.142, "c": 12.81, "beta": 109.25}, "sites": [["Cr", "2a", 0.0098, -0.0069, 0.0012], ["P", "2a", 0.0051, 0.0263, 0.7508], ["P", "2a", 0.4496, 0.1805, 0.9236], ["P", "2a", 0.2761, 0.4693, 0.8269], ["P", "2a", 0.4249, 0.4851, 0.6268], ["P", "2a", 0.5748, 0.1943, 0.5823], ["O", "2a", 0.044, 0.0532, 0.1553], ["O", "2a", 0.1432, 0.4891, 0.0434], ["O", "2a", 0.2678, 0.1345, 0.8006], ["O", "2a", 0.3648, 0.3766, 0.3626], ["O", "2a", 0.2699, 0.1678, 0.5618], ["O", "2a", 0.3271, 0.1193, 1.0053], ["O", "2a", 0.4154, 0.3538, 0.919], ["O", "2a", 0.3963, 0.4114, 0.7351], ["O", "2a", 0.6153, 0.3673, 0.5945], ["O", "2a", 0.574, 0.3695, 0.1498], ["O", "2a", 0.7028, 0.1393, 0.5004], ["O", "2a", 0.7523, 0.1547, 0.9416], ["O", "2a", 0.9631, 0.5305, 0.2925], ["O", "2a", 0.7506, 0.1402, 0.7044], ["O", "2a", 0.9657, 0.059, 0.3438]], "relaxed_in": "r²SCAN+U+rVV10 (U = 1 eV on Cr)", "starting_structure": "a calculated one from the Materials Project"}, "ground_state": {"method": "r²SCAN+U+rVV10", "program": "dft", "energy_above_hull_meV_per_atom": 121, "band_gap_eV": 0.17, "magnetic_order": "antiferromagnetic"}, "notes_on_the_results": {"notes": ["With 1% less and more volume (steps of 0.01 in ln V), and the shape and atoms relaxed, in the same magnetic order, the pressure changes by +0.11 and −0.09 GPa, which is a bulk modulus of 10.0 GPa. Each 1% of volume changes a by 0.06%, b by 0.95% and c by 0.00%, and the angles too.", "The r²SCAN+U+rVV10 gap changes by −12 meV when squeezed and by +12 meV when stretched, so dE/d ln V is 1.18 eV and dE/dP is −118.5 meV per GPa.", "The least direct gap changes by −11 meV when squeezed and by +11 meV when stretched, so its dE/d ln V is 1.09 eV and its dE/dP is −109.0 meV per GPa.", "The integral of the spin density's size, which is 0.26 μB per atom, changes by −0.28% when squeezed and by +0.23% when stretched, so d ln m/d ln V is 0.25.", "Its elastic constants didn't settle whether the structure is mechanically stable, and these results are for it with its symmetry kept.", "The remaining notes are on the crystal's structure and ground state.", "The crystal's relaxation moved far from the starting structure."]}, "run_times": {"this_property": ["r²SCAN+U+rVV10 relaxation in a fixed cell, 9 runs (84 atoms, 48 k-points, spin-polarised): from 3.9 min to 16 min (both of those: 6 steps) on 16 vCPUs, summing to 1.7 h.", "r²SCAN+U+rVV10 single point with band energies, 3 runs (84 atoms, 48 k-points, bands at 56 k-points, spin-polarised): 5.0 to 9.3 min each on 16 vCPUs (Intel Xeon), summing to 22 min.", "Together these used 33 vCPU-hours."]}}